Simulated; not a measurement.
{"formula": "Cd5OS4", "space_group": "I-4m2", "property": "refractive index and optical absorption", "method": {"name": "r²SCAN by independent particles, moved to HSE06's gap, without excitons, local fields, phonons or spin–orbit coupling", "program": "dft", "known_error": "In our tests on 54 crystals with direct gaps over 1.2 eV, it missed the refractive index measured below the gap by 3% on average, while Abbe numbers were about a quarter too high, and absorption near the edge was often only half the measured."}, "notes": ["The onsets share the error of HSE06's gap. In our tests on 150 semiconductors to which it gave 1 to 4 eV, HSE06 missed the measured gap by 0.3 eV on average, and was up to about 1 eV too narrow in ionic ones.", "The remaining notes are on the crystal's structure and ground state.", "The gap of an oxide of Zn, Cd, In or tetravalent Sn in r²SCAN is often half the real one."], "structure": {"cell": {"a": 4.093, "c": 27.639}, "sites": [["Cd", "2a", 0, 0, 0], ["Cd", "4e", 0, 0, 0.2165], ["Cd", "4e", 0, 0, 0.3913], ["O", "2c", 0, 0.5, 0.25], ["S", "4f", 0, 0.5, 0.0543], ["S", "4f", 0, 0.5, 0.6627]], "relaxed_in": "r²SCAN", "starting_structure": "a calculated one, made by putting other elements into a structure from the Materials Project or the Crystallography Open Database and relaxing it with the learned potential PET-OMat"}, "values": {"refractive_index_at_long_wavelengths": 2.32, "electronic_permittivity": 5.37, "refractive_index_at_589_nm": 2.53, "refractive_index_at_589_nm_by_polarisation": {"across c": 2.5, "along c": 2.58}, "birefringence_at_long_wavelengths": 0.034, "birefringence_at_589_nm": 0.085, "abbe_number": null, "onset_of_direct_absorption_at_1_per_μm_eV": 1.76, "onset_above_band_gap_eV": 0.02, "onset_of_direct_absorption_at_10_per_μm_eV": 3.12, "direct_absorption_at_589_nm_per_μm": 5.2, "efficiency_of_an_ideal_solar_cell_0.5_μm_thick_by_direct_absorption_percent": 27.3}, "ground_state": {"method": "r²SCAN", "program": "dft", "energy_above_hull_meV_per_atom": 48, "magnetic_order": "none"}, "notes_on_the_results": {"notes": ["Every transition is moved up by 0.57 eV, which makes the least direct gap 1.74 eV, as in HSE06. That is also its band gap.", "The transition across r²SCAN's least direct gap, at Γ, is allowed: its Kane energy 2|p|²/m is 6.86 eV, as a mean over polarisations (6.7 across c and 7.2 along c). That is summed over the 3 transitions within about 0.03 eV of the lowest.", "The polarisations' onsets lie close together: their spread, from where one reaches 1 per μm to where all do, is 0.01 eV.", "Up to 9 eV, the mean ε₂, smoothed, has peaks of 6.5 at 6.7 eV, 7.2 at 7.4 eV and 6.9 at 8.3 eV.", "Light of 589 nm lies above the direct gap, so the index there is the real part of a complex one, which we haven't tested and which can change fast with the wavelength. The mean index doesn't rise from 656 nm to 486, where it is 2.58 and 2.48, so it has no Abbe number.", "Sunlight (AM1.5G) offers 21.3 mA/cm² above the band gap of 1.74 eV, of which a film 500 nm thick on a mirror, with no reflection at its front, absorbs 20.5. With only the radiative loss of a perfect absorber with that gap, a film's efficiency would be 27.3%."]}, "run_times": {"this_property": ["HSE06 single point with band energies (10 atoms, 81 k-points, bands at 1 k-point): 45 s on 16 vCPUs (AMD EPYC).", "r²SCAN single point with independent-particle optics, 2 runs (10 atoms, 81 k-points): 17 s (1 k-point for the optics, 16 empty bands) and 2.0 min (44 empty bands) on 4 vCPUs (AMD EPYC).", "Together these used 21 vCPU-minutes."]}}